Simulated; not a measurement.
{"film": "amorphous In–Sb oxide (In:Sb = 5:1)", "defect": "one added H", "series": "Added H atoms in amorphous In–Sb oxide (In:Sb = 5:1), from site to site", "method": "Plane-wave PAW DFT in our DFT code, at the one k-point (¼, ¼, ¼) and at the film's own fixed lattice. r²SCAN found the structures, with the middle of a smooth cutoff at 330 eV in the searches and then at 540 eV. HSE06, DD-PBE0 and HISS are single points at those structures, at 510 eV. DD-PBE0 has 1/ε∞ = 0.25 of exact exchange, by the film's calculated ε∞, and HISS is a double range-separated hybrid. An even number of electrons was relaxed without spin, and then tested for a lower magnetic state in r²SCAN, but in the hybrids only at saddles with a narrow gap. \"HSE06, relaxed\" is no single point, but has each structure converged again in HSE06. At each charge DFT relaxed starting structures about the site, and for a full shell that stayed there a learned potential proposed more. The lowest form at the site was taken, which needn't be the lowest in the cell. Where hops were searched, it then settled, step by step, into any lower minimum that it reaches with its electrons kept, either over less than 0.2 eV or, if that minimum is no hop away, by a way no higher than its lowest hop. Values are for the settled form unless they say otherwise. H was searched throughout one sphere, of radius 3.5 Å about an O, so its forms lie at different places. At +1 it's a hydroxyl. At −1 it was searched as H⁻ on metal, and separately as a hydroxyl beside two electrons that metals trap within 4.2 Å of the H, and a level takes the lower of those in each method unless it says otherwise. That second search mostly began by drawing two metals together as the O between them made way, or by making room for a lone pair on any Sn, Sb or Ge. It had no learned potential, hops or settling, so how fast its form arises is unknown, and charge 0 wasn't started from it. A hop moves an O or H by over 1.5 Å to another site, or changes what an H is bonded to. It keeps any trapped electrons at every minimum and saddle on its way, and in r²SCAN has a barrier back of at least 0.15 eV. Its barrier is r²SCAN's highest saddle over the start, with no zero-point energy or correction for images. Where it has several, those within 0.1 eV of that one were tested too, and some lower ones, as where its prefactor is large. Its rate adds the waiting time over any of them that lengthens the wait by a quarter or more in some method. An untested one may still be the slowest. A rate is along that one way, and counts no time in any minimum but the start. A hop's end may fall further. A single hop may be undone, so these aren't the activation energies of diffusion. Climbing-image nudged elastic bands (NEBs) ran towards the likeliest neighbouring minima. A saddle was sought at each hump, and any that converged was relaxed down both sides, until saddles, or NEBs with no hump, joined the two ends, or a few rounds had run. The lowest hops found are given, with each sort of end in turn. Rates are from harmonic transition-state theory with quantum modes and no thermal expansion, times Skodje and Truhlar's tunnelling factor for a parabolic barrier. A prefactor is one saddle's rate divided by exp(−barrier/kT), so it includes the zero-point energy, which the barrier leaves out. Every method's rate has r²SCAN's prefactor, in which any other mode within 15 cm⁻¹ of zero counts as 15. The modes are the whole cell's, at the lower cutoff. Structures and charges are r²SCAN's. A metal counts as bonded to O and to H within 2.65 and 2.45 Å for In and 2.55 and 2.25 Å for Sb. A bond to O is broken or made if it passes that by 0.15 Å on both sides. Coordinates are in Å from the O, the vacant site, the H or the middle of two H.", "film's_making": "The film is modelled by 6 cubic and periodic cells of 160 atoms, with no surface and no hydrogen of their own. They're fully oxidised (In at +3, Sb at +5), so no cation dopes them, and they have no carriers. A learned potential cooled each from a melt, at 30 K/ps from 1,900 to 700 K, at no pressure. Its cations began mixed at random, and cells so small can't show whether they would separate. 4 more of this film's cells were dropped for an O–O bond. r²SCAN relaxed the cells to zero pressure, though a cube keeps a shear stress, mostly of 1 to 2 GPa, and aged them: it put a vacancy (neutral, and +2) or a proton at each O, or a hydride beside each metal atom, relaxed, undid that and relaxed again, and kept forms that were over 0.04 eV lower with no O–O or metal–metal bond. A wider search can still find lower ones. A sputtered or ALD film isn't made so, and its structure may differ.", "known_errors": "A random sample of defects was repeated, across some tens of amorphous oxides of In or Sn with various other cations. At the same structures, 55 r²SCAN barriers differed in VASP by 0.04 eV (root mean square; 5% of their mean). Against the RPA at the same structures, 227 barriers differed by 14% of their mean in r²SCAN, 8% in HSE06, 7% in DD-PBE0 and 18% in HISS (root mean squares). On average r²SCAN's were 7% lower, and HISS's 7% higher. The following tests are of the same methods in amorphous In–Ga–Zn oxides, and not in this film. At 34 sites r²SCAN's search was repeated with twice the effort and another seed. Of their 50 lowest barriers, 37 stayed within 0.05 eV. The rest moved by a median of 24%, and three several-fold, mostly as the defect began in another form. At the full cutoff and with opposite finite differences, 12 hops' r²SCAN prefactors moved by 0.08 of a decade (root mean square; 20%), but the harmonic approximation itself wasn't tested. Converged again in cells eight times as large, in r²SCAN at the lower cutoff, 61 barriers moved by 0.10 eV (root mean square; 12% of their mean), and most where the defect rearranges the film widely. Nine more had saddles whose filled level lay over r²SCAN's conduction edge or within 0.3 eV of it, and at least four of those ionised. Even with their electrons kept at the defect, the nine fell by 25% on average (17% in HSE06 at those structures), and two by over 75%. ", "lab_check": "Nothing that this method gives for defects in this film has been checked against measurements. Against six measured amorphous oxides with Sn or Mg, HSE06's gaps were on average 31% too narrow, and HISS's and DD-PBE0's 12 and 15% off (root mean squares). What follows is of the same method in oxides of In, Ga and Zn alone. We found no measurement of single hops in a film, or of H⁻'s, so only H⁺'s long-range diffusion was tested. For H⁺ in crystalline In₂O₃, HSE06's diffusivity at 450 °C was 6 times the measured one, within our bar of 30 times, but its activation energy was 44% (0.21 eV) too high, which misses our bar of 25%. In amorphous InGaZnO₄, HSE06's diffusivity (a geometric mean of eight cells) was off from four measured ones by a factor of 12 (from the logarithms' root mean square), within the bar of 30, being about 12 times too low at 100 °C and 19 times too high at 400. Its activation energy was 54% (0.44 eV) over the slope through those four, which misses the bar of 25%, and the other methods' were 46 to 68% over. The search was widened after the first comparison, in which HSE06 had a factor of 14 and 61%. The four are from one study, by way of a later paper's figure, of films rich in H whose ratio we took to be 1:1:1, and don't lie on one line: deuterium's slope up to 200 °C is 0.89 eV, and H's from 300 °C is 1.29. In crystalline ZnO, where we set no bar as measured slopes disagree, HSE06's diffusivity at 300 °C was about 85 times two measured ones, which traps may lower. Models of films' anneals and transistors' drift that were built on like calculations have missed their tests against measurements.", "cell": {"atoms": "In50 Sb10 O100", "side_Å": 12.83, "film's_density_g/cm³": 6.74}, "site": "cell 2, site 114, an O that was chosen at random, apart from its cell's others", "charges": [{"charge": "+1", "start": {"hydrogen_is": "a hydroxyl", "hydrogen": [{"nearest_O_Å": 0.987, "next_O_Å": 1.77, "between_those_O_Å": 2.73, "nearest_O's_metals": "Sb at 2.05 Å (6 O), In at 2.44 Å (6 O)", "Bader_charge_e": 0.61}]}, "search": "16 relaxations at neighbouring places, 32 NEBs and 37 saddles", "hops": [{"hop": "the proton moves to another O", "saddles_on_the_way": 1, "H_moves_Å": [1.15], "film's_change": {"furthest_move": "O by 0.60 Å", "move_over_0.5_Å": "1 O", "bonds_broken": "1 In–O and 1 Sb–O"}, "saddle": {"its_unstable_mode_moves_most": "H", "hydrogen": [{"nearest_O_Å": 1.187, "next_O_Å": 1.31, "between_those_O_Å": 2.34, "nearest_O's_metals": "Sb at 2.03 Å (6 O), In at 2.22 Å (6 O), In at 2.42 Å (7 O)", "Bader_charge_e": 0.6}], "atoms_within_3.5_Å_of_the_moving_H_xyz": "H 0.00 0.00 0.00; O -1.05 -0.48 0.26; O 0.64 0.46 -1.05; Sb -1.15 -0.19 -1.75; O 0.24 1.66 1.56; In -1.70 0.87 2.16; O -1.95 1.62 -1.45; O 0.93 -2.59 1.27; O -0.74 -2.08 -2.08; In -1.28 -2.50 1.14; In 2.65 -1.52 0.58; O 2.07 -2.20 -1.32; In 1.28 3.09 0.45; In 2.61 1.05 -1.90; O -1.91 -1.16 2.65; O 2.61 -0.24 2.28", "imaginary_wavenumber_cm⁻¹": 1215}, "end": {"hydrogen_is": "a hydroxyl", "hydrogen": [{"nearest_O_Å": 0.985, "next_O_Å": 2.02, "between_those_O_Å": 2.57, "nearest_O's_metals": "Sb at 2.04 Å (6 O), In at 2.23 Å (6 O), In at 2.54 Å (7 O)", "Bader_charge_e": 0.62}]}, "end_over_the_start_eV": {"r²SCAN": 0.79, "HSE06": 0.81, "DD-PBE0": 0.8, "HISS": 0.82, "HSE06, relaxed": 0.79}, "barrier_eV": {"r²SCAN": 1.05, "HSE06": 1.06, "DD-PBE0": 1.06, "HISS": 1.12, "HSE06, relaxed": 1.05}, "barrier's_range_across_methods": {"eV": 0.07, "percent_of_their_mean": 7}, "zero-point_change_eV": -0.11, "rates": {"100 °C": {"prefactor_THz": 310.0, "log10_of_the_rate_per_second": {"r²SCAN": 0.3, "HSE06": 0.2, "DD-PBE0": 0.1, "HISS": -0.6, "HSE06, relaxed": 0.3}, "range_in_decades": 1.0, "H's_rate_over_D's": 5.2}, "250 °C": {"prefactor_THz": 81.0, "log10_of_the_rate_per_second": {"r²SCAN": 3.8, "HSE06": 3.7, "DD-PBE0": 3.7, "HISS": 3.1, "HSE06, relaxed": 3.8}, "range_in_decades": 0.7, "H's_rate_over_D's": 3.1}, "400 °C": {"prefactor_THz": 42.0, "log10_of_the_rate_per_second": {"r²SCAN": 5.8, "HSE06": 5.7, "DD-PBE0": 5.7, "HISS": 5.3, "HSE06, relaxed": 5.8}, "range_in_decades": 0.5, "H's_rate_over_D's": 2.4}}}, {"hop": "the proton moves to another O", "saddles_on_the_way": 2, "H_moves_Å": [4.13], "film's_change": {"furthest_move": "O by 0.34 Å"}, "saddle": {"its_unstable_mode_moves_most": "H", "hydrogen": [{"nearest_O_Å": 1.207, "next_O_Å": 1.23, "between_those_O_Å": 2.37, "nearest_O's_metals": "Sb at 2.06 Å (6 O), In at 2.12 Å (6 O), In at 2.13 Å (6 O)", "Bader_charge_e": 0.62}], "atoms_within_3.5_Å_of_the_moving_H_xyz": "H 0.00 0.00 0.00; O 1.08 0.53 -0.09; O -1.23 0.01 0.00; In -0.26 1.95 -0.95; Sb -1.37 -0.25 2.03; O 0.34 -0.11 -2.46; O 0.39 0.45 2.52; Sb 2.04 -0.47 -1.62; O 1.55 -2.20 -0.67; O -1.04 -2.15 1.60; In 2.28 0.95 1.60; In -2.83 0.01 -1.59; O -2.24 1.54 2.07; In -1.63 -3.01 -0.31", "imaginary_wavenumber_cm⁻¹": 929}, "end": {"hydrogen_is": "a hydroxyl", "hydrogen": [{"nearest_O_Å": 0.978, "next_O_Å": 2.14, "between_those_O_Å": 2.77, "nearest_O's_metals": "Sb at 2.15 Å (6 O), In at 2.29 Å (5 O), In at 2.34 Å (6 O)", "Bader_charge_e": 0.61}]}, "end_over_the_start_eV": {"r²SCAN": 0.88, "HSE06": 0.92, "DD-PBE0": 0.92, "HISS": 0.94, "HSE06, relaxed": 0.91}, "barrier_eV": {"r²SCAN": 1.26, "HSE06": 1.34, "DD-PBE0": 1.34, "HISS": 1.46, "HSE06, relaxed": 1.32}, "barrier's_range_across_methods": {"eV": 0.19, "percent_of_their_mean": 14}, "zero-point_change_eV": -0.13, "rates": {"100 °C": {"prefactor_THz": 2100.0, "log10_of_the_rate_per_second": {"r²SCAN": -1.7, "HSE06": -2.7, "DD-PBE0": -2.7, "HISS": -4.3, "HSE06, relaxed": -2.5}, "range_in_decades": 2.6, "H's_rate_over_D's": 4.5}, "250 °C": {"prefactor_THz": 630.0, "log10_of_the_rate_per_second": {"r²SCAN": 2.6, "HSE06": 1.9, "DD-PBE0": 1.9, "HISS": 0.8, "HSE06, relaxed": 2.0}, "range_in_decades": 1.9, "H's_rate_over_D's": 2.9}, "400 °C": {"prefactor_THz": 340.0, "log10_of_the_rate_per_second": {"r²SCAN": 5.1, "HSE06": 4.5, "DD-PBE0": 4.5, "HISS": 3.6, "HSE06, relaxed": 4.6}, "range_in_decades": 1.5, "H's_rate_over_D's": 2.3}}}, {"hop": "the proton moves to another O", "saddles_on_the_way": 2, "H_moves_Å": [3.58], "film's_change": {"furthest_move": "O by 0.46 Å", "bonds_broken": "1 In–O"}, "saddle": {"its_unstable_mode_moves_most": "H", "hydrogen": [{"nearest_O_Å": 0.966, "next_O_Å": 2.45, "between_those_O_Å": 2.61, "nearest_O's_metals": "In at 2.10 Å (5 O), In at 2.14 Å (7 O)", "Bader_charge_e": 0.56}], "atoms_within_3.5_Å_of_the_moving_H_xyz": "H 0.00 0.00 0.00; O 0.69 -0.62 0.25; O -0.51 0.27 2.38; In -0.51 -2.05 1.30; O -2.07 1.16 -0.76; In 2.43 0.29 -0.47; O 1.19 1.79 -1.38; O -0.66 -1.16 -2.20; In -0.45 1.02 -2.47; In -1.84 1.62 1.31; O 0.20 2.84 1.43; O -2.59 -2.06 0.41; In 1.14 1.55 2.86; O 2.03 -2.18 -1.76", "imaginary_wavenumber_cm⁻¹": 161}, "end": {"hydrogen_is": "a hydroxyl", "hydrogen": [{"nearest_O_Å": 0.995, "next_O_Å": 1.61, "between_those_O_Å": 2.59, "nearest_O's_metals": "In at 2.20 Å (5 O), In at 2.21 Å (6 O), In at 2.41 Å (7 O)", "Bader_charge_e": 0.6}]}, "end_over_the_start_eV": {"r²SCAN": 0.64, "HSE06": 0.64, "DD-PBE0": 0.64, "HISS": 0.62, "HSE06, relaxed": 0.62}, "barrier_eV": {"r²SCAN": 1.37, "HSE06": 1.42, "DD-PBE0": 1.42, "HISS": 1.45}, "barrier's_range_across_methods": {"eV": 0.09, "percent_of_their_mean": 6}, "zero-point_change_eV": -0.05, "rates": {"100 °C": {"prefactor_THz": 430.0, "log10_of_the_rate_per_second": {"r²SCAN": -3.9, "HSE06": -4.6, "DD-PBE0": -4.5, "HISS": -5.0}, "range_in_decades": 1.2, "H's_rate_over_D's": 1.2}, "250 °C": {"prefactor_THz": 420.0, "log10_of_the_rate_per_second": {"r²SCAN": 1.4, "HSE06": 0.9, "DD-PBE0": 1.0, "HISS": 0.6}, "range_in_decades": 0.8, "H's_rate_over_D's": 1.2}, "400 °C": {"prefactor_THz": 430.0, "log10_of_the_rate_per_second": {"r²SCAN": 4.4, "HSE06": 4.0, "DD-PBE0": 4.0, "HISS": 3.8}, "range_in_decades": 0.6, "H's_rate_over_D's": 1.2}}, "notes": ["At the saddle, relaxing in HSE06 led to another structure, with a move of 1.4 Å, so that has no value."]}]}, {"charge": "−1", "start": {"hydrogen_is": "H on metal", "hydrogen": [{"nearest_O_Å": 2.403, "its_metals": "In at 1.79 Å (6 O), In at 2.33 Å (5 O)", "Bader_charge_e": -0.4}]}, "search": "22 relaxations at neighbouring places, 15 NEBs and 23 saddles", "ionising": "It can give electrons to the conduction band, as it becomes a hydroxyl. In r²SCAN the lowest such way found has its top 0.77 eV over the start. That is only an upper bound, and has no rate, since the band lies well over its true edge at this k-point.", "hops": [{"hop": "H moves among the metals", "saddles_on_the_way": 2, "H_moves_Å": [1.7], "film's_change": {"furthest_move": "O by 1.58 Å", "move_over_0.5_Å": "6 O", "bonds_broken": "5 In–O", "bonds_made": "5 In–O"}, "saddle": {"its_unstable_mode_moves_most": "H", "hydrogen": [{"nearest_O_Å": 2.396, "its_metals": "In at 1.95 Å (5 O), In at 2.17 Å (5 O)", "Bader_charge_e": -0.43}], "atoms_within_3.5_Å_of_the_moving_H_xyz": "H 0.00 0.00 0.00; In -1.15 0.86 1.32; In 0.08 0.43 -2.13; O -2.15 0.88 -0.57; O 1.84 1.16 -1.21; O 0.10 -0.44 2.56; O -0.14 -1.73 -1.99; O 2.04 -1.69 1.01; O 0.78 2.25 1.58; In 0.13 -2.53 1.53; In 3.04 -0.34 -0.21; O -1.94 -2.63 0.63", "imaginary_wavenumber_cm⁻¹": 80}, "end": {"hydrogen_is": "H on metal", "hydrogen": [{"nearest_O_Å": 2.576, "its_metals": "In at 1.90 Å (5 O), In at 2.09 Å (5 O)", "Bader_charge_e": -0.45}]}, "end_over_the_start_eV": {"r²SCAN": 0.37, "HSE06": 0.48, "DD-PBE0": 0.48, "HISS": 0.61, "HSE06, relaxed": 0.47}, "barrier_eV": {"r²SCAN": 0.53, "HSE06": 0.59, "DD-PBE0": 0.59, "HISS": 0.66, "HSE06, relaxed": 0.58}, "barrier's_range_across_methods": {"eV": 0.13, "percent_of_their_mean": 21}, "zero-point_change_eV": -0.04, "rates": {"100 °C": {"prefactor_THz": 33.0, "log10_of_the_rate_per_second": {"r²SCAN": 6.3, "HSE06": 5.6, "DD-PBE0": 5.6, "HISS": 4.6, "HSE06, relaxed": 5.8}, "range_in_decades": 1.7, "H's_rate_over_D's": 1.2}, "250 °C": {"prefactor_THz": 27.0, "log10_of_the_rate_per_second": {"r²SCAN": 8.3, "HSE06": 7.8, "DD-PBE0": 7.8, "HISS": 7.1, "HSE06, relaxed": 7.9}, "range_in_decades": 1.2, "H's_rate_over_D's": 1.1}, "400 °C": {"prefactor_THz": 24.0, "log10_of_the_rate_per_second": {"r²SCAN": 9.4, "HSE06": 9.0, "DD-PBE0": 9.0, "HISS": 8.5, "HSE06, relaxed": 9.1}, "range_in_decades": 0.9, "H's_rate_over_D's": 1.1}}}, {"hop": "H moves among the metals", "saddles_on_the_way": 2, "H_moves_Å": [1.72], "film's_change": {"furthest_move": "O by 1.28 Å", "move_over_0.5_Å": "4 O", "bonds_broken": "2 In–O", "bonds_made": "2 In–O and 1 Sb–O"}, "saddle": {"its_unstable_mode_moves_most": "H", "hydrogen": [{"nearest_O_Å": 2.325, "its_metals": "In at 2.16 Å (6 O), In at 2.24 Å (5 O), In at 2.41 Å (6 O)", "Bader_charge_e": -0.45}], "atoms_within_3.5_Å_of_the_moving_H_xyz": "H 0.00 0.00 0.00; In -0.50 -1.61 1.34; In 2.21 0.37 -0.07; O 1.58 -1.26 1.14; In -0.46 1.11 -2.09; O -0.79 -1.02 -2.11; O -0.38 0.50 2.50; O 1.17 2.03 -1.10; O -2.19 1.44 -0.58; In -1.75 1.80 1.48; O 1.85 -1.93 -1.62; O -2.64 -1.79 0.54; O -0.42 -3.24 -0.40", "imaginary_wavenumber_cm⁻¹": 256}, "end": {"hydrogen_is": "H on metal", "hydrogen": [{"nearest_O_Å": 2.363, "its_metals": "In at 1.81 Å (5 O), In at 2.17 Å (6 O)", "Bader_charge_e": -0.39}]}, "end_over_the_start_eV": {"r²SCAN": 0.37, "HSE06": 0.45, "DD-PBE0": 0.45, "HISS": 0.57, "HSE06, relaxed": 0.44}, "barrier_eV": {"r²SCAN": 0.56, "HSE06": 0.74, "DD-PBE0": 0.74, "HISS": 1.0, "HSE06, relaxed": 0.72}, "barrier's_range_across_methods": {"eV": 0.44, "percent_of_their_mean": 58}, "zero-point_change_eV": -0.12, "other_saddles_that_slow_it": [{"over_r²SCAN's_highest_eV": {"r²SCAN": -0.27, "HSE06": -0.47, "DD-PBE0": -0.47, "HISS": -0.75}, "imaginary_wavenumber_cm⁻¹": 61, "zero-point_change_eV": -0.01, "prefactor_THz": {"100 °C": 14.0, "250 °C": 14.0, "400 °C": 14.0}}], "rates": {"100 °C": {"prefactor_THz": 1100.0, "log10_of_the_rate_per_second": {"r²SCAN": 7.5, "HSE06": 5.1, "DD-PBE0": 5.0, "HISS": 1.6, "HSE06, relaxed": 5.3}, "range_in_decades": 5.9, "H's_rate_over_D's": 1.6}, "250 °C": {"prefactor_THz": 630.0, "log10_of_the_rate_per_second": {"r²SCAN": 9.3, "HSE06": 7.7, "DD-PBE0": 7.7, "HISS": 5.2, "HSE06, relaxed": 7.9}, "range_in_decades": 4.1, "H's_rate_over_D's": 1.4}, "400 °C": {"prefactor_THz": 480.0, "log10_of_the_rate_per_second": {"r²SCAN": 10.3, "HSE06": 9.2, "DD-PBE0": 9.1, "HISS": 7.2, "HSE06, relaxed": 9.3}, "range_in_decades": 3.1, "H's_rate_over_D's": 1.2}}, "notes": ["Its rates, and H's over D's (in r²SCAN), count the other saddle given too, while the barrier and the prefactor beside them are those of r²SCAN's highest alone. A height over it is from single points at both saddles, as the search left them, with spin tested only at a narrow gap. Relaxed HSE06 takes HSE06's."]}]}], "note_on_the_runs": "A run of rough relaxations has up to four, with the time of all and the steps of the longest.", "run_times": ["rough r²SCAN relaxations of a search, in our DFT code, 10 runs (161 atoms): 187 to 942 s each on 4 vCPUs (AMD EPYC, Intel Xeon).", "rough r²SCAN bands, with their saddles and descents, in our DFT code, 47 runs (161 atoms): 497 to 5,733 s each on 4 vCPUs (AMD EPYC, Intel Xeon).", "r²SCAN saddle search and single point, in our DFT code, 6 runs (161 atoms): 177 to 574 s each on 8 vCPUs (AMD EPYC, Intel Xeon).", "single points in HSE06, DD-PBE0, HISS, with the search for lower states, in our DFT code, 9 runs (161 atoms): 606 to 1,793 s each on 16 vCPUs (AMD EPYC, Intel Xeon).", "HSE06 saddle search and single point, in our DFT code, 5 runs (161 atoms): 693 to 1,908 s each on 16 vCPUs (AMD EPYC).", "r²SCAN relaxation and single point, in our DFT code, 5 runs (161 atoms): 183 to 328 s each on 8 vCPUs (AMD EPYC, Intel Xeon).", "HSE06 relaxation and single point, in our DFT code, 4 runs (161 atoms): 355 to 378 s each on 16 vCPUs (AMD EPYC).", "the whole cell's rough r²SCAN force constants, by finite differences, in our DFT code, 7 runs (161 atoms): 2,618 to 6,321 s each on 16 vCPUs (AMD EPYC, Intel Xeon).", "single points in HSE06, DD-PBE0, HISS, with the search for lower states, in our DFT code (161 atoms): 57 s on one H100.", "HSE06 relaxation and single point, in our DFT code (161 atoms): 29 s on one H100.", "the whole cell's rough r²SCAN force constants, by finite differences, in our DFT code, 2 runs (161 atoms): 163 to 198 s each on one H100.", "single points in r²SCAN, HSE06, DD-PBE0, HISS, with the search for lower states, in our DFT code, 4 runs (161 atoms): 39 to 81 s each on one H100."]}